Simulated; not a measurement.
{"formula": "LaNi5Sn", "space_group": "P6_3/mmc", "property": "pair of antisites", "of": {"defect": "Ni and Sn on each other's sites", "charge": 0}, "method": {"name": "r²SCAN supercell, relaxed in a fixed cell", "program": "dft", "known_error": "It wasn't checked against measurement; in our tests larger cells changed it by up to 0.52 eV, and may change it by more where the two atoms aren't neighbours or leave their sites."}, "notes": ["Two nearby atoms of unlike elements, from among La, Ni and Sn, were exchanged in an antiferromagnetic supercell of 84 atoms that repeats every 8.5 Å, and all atoms were relaxed in the fixed cell.", "An element's sites are numbered in the order in which the structure lists them.", "The values leave out spin–orbit coupling.", "The remaining notes are on the crystal's structure and ground state.", "r²SCAN can give a metal moments that are too large, or that the real one lacks, and can choose the wrong order."], "caution": "The crystal's structure or ground state is in some doubt; see the notes after the results.", "values": {"energy_to_exchange_two_nearby_atoms_eV": 1.22}, "structure": {"cell": {"a": 4.919, "c": 19.723}, "sites": [["La", "2a", 0, 0, 0], ["La", "2c", "1/3", "2/3", 0.25], ["Ni", "2b", 0, 0, 0.25], ["Ni", "2d", "1/3", "2/3", 0.75], ["Ni", "4f", "1/3", "2/3", 0.5451], ["Ni", "12k", 0.1665, 0.333, 0.6472], ["Sn", "4f", "1/3", "2/3", 0.0875]], "relaxed_in": "r²SCAN", "starting_structure": "a calculated one from the Materials Project"}, "ground_state": {"method": "r²SCAN", "program": "dft", "energy_above_hull_meV_per_atom": 23, "magnetic_order": "antiferromagnetic", "kind_of_order_is_decided_in_this_method": false}, "notes_on_the_results": {"notes": ["The cheapest pair that stays exchanged is Ni2–Sn (4.28 Å), whose exchange takes 1.22 eV.", "The mean distance to the atoms that were nearest to each site goes from 2.48 to 2.59 Å with Sn on Ni2's site (6 Ni) and from 2.71 to 2.65 Å with Ni on Sn's site (7 Ni).", "The exchanged atoms' moments: Ni −0.8 μB, against −0.5 on its own site. Each is counted in a sphere whose size follows the atom's shortest bond, so part of a change can come from that. It has a net moment of 2.74 μB.", "A learned potential (PET-OMat) gave DFT its first guesses, and found no other low minimum by pushing the atoms around this pair, leaving aside any in which it goes back. Also relaxed: Ni4–Sn (2.73 Å), 0.06 eV higher; Ni1–Sn (4.28 Å), 0.19 eV higher; Ni3–Sn (2.61 Å), 0.92 eV higher; La2–Sn (3.21 Å), 1.05 eV higher. Part of that comparison is only on the relaxation's coarser k-points. La1–Ni3 (2.98 Å), La2–Ni1 (2.84 Å), another La1–Ni3 (2.98 Å) and another La2–Ni1 (2.84 Å) don't count, since on relaxing one of the two atoms goes back to its own site. Further pairs were relaxed only with that potential, which puts La2–Ni2 (2.84 Å), Ni3–Sn (2.96 Å), La1–Sn (3.32 Å) and 5 more higher, though it can misrank them.", "The remaining notes are on the crystal's structure and ground state.", "The magnetic order is undecided, since the lowest states are too close to rank with confidence."]}, "run_times": {"this_property": ["The learned potential PET-OMat, relaxations of a supercell with an antisite pair, 2 runs (84 atoms): 31 s (2 defect positions) and 81 s (15 defect positions) on 16 vCPUs.", "r²SCAN relaxation in a fixed cell, 10 runs (84 atoms, 32 k-points, spin-polarised): from 3.5 min (4 steps) to 32 min (29 steps) on 16 vCPUs (AMD EPYC), summing to 2.1 h.", "r²SCAN single point, 14 runs (spin-polarised): from 37 s (28 atoms, 96 k-points) to 11 min (84 atoms, 32 k-points) on 16 vCPUs (AMD EPYC), summing to 70 min.", "r²SCAN single point, 2 runs (84 atoms, 147 k-points, spin-polarised): 13 to 30 min each on 32 vCPUs.", "Together these used 76 vCPU-hours.", "Its runs, timed or not, include those on the perfect crystal."]}}